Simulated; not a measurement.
{"formula": "FeInF6", "space_group": "R-3", "property": "magnetic ground state among collinear orders", "method": {"name": "r²SCAN+U (U = 2.5 eV on Fe)", "program": "dft", "known_error": "On oxides and halides with a U in our tests, it told rightly whether a magnet has a net moment or is an antiferromagnet in 158 of 184, missed measured ordered moments by 0.3 μB on average, and gave an order to 10 of 11 that really have none. Its competing phases and elements may have used one too. Put on one zero, their energies agreed within 0.13 meV per atom in nine of ten, but about one magnetic run in fifty ended in another state."}, "notes": ["The moments are spins alone, and a site's is that within a sphere whose radius is about 0.4 of its atom's shortest bond.", "In our tests on five chlorides and bromides, the gap in r²SCAN with a U was up to 1.5 eV too narrow. We have tested no fluoride, whose gap may be several eV too narrow."], "caution": "Some of these results are doubtful; see the notes after them.", "structure": {"cell": {"a": 5.188, "c": 14.01}, "sites": [["Fe", "3a", 0, 0, 0], ["In", "3b", 0, 0, 0.5], ["F", "18f", 0.0138, 0.3813, 0.747]], "relaxed_in": "r²SCAN+U (U = 2.5 eV on Fe)", "starting_structure": "a calculated one, made by putting other elements into a structure from the Materials Project or the Crystallography Open Database and relaxing it with the learned potential PET-OMat"}, "values": {"magnetic_order": "antiferromagnetic", "kind_of_order_is_decided_in_this_method": true, "net_moment_μB_per_formula_unit": 0.0, "site_moments_μB": {"Fe": [4.11, -4.11], "F": [0.08, -0.08]}, "list_of_orders": [{"order": "the ground state's order (spins opposed in 2/3 of the Fe–Fe pairs at 5.19 Å and 2/3 at 5.55 Å)", "energy_meV_per_magnetic_atom": -4.2}, {"order": "spins opposed in none of the Fe–Fe pairs at 5.19 Å and all at 5.55 Å", "energy_meV_per_magnetic_atom": -3.9}, {"order": "spins opposed in 2/3 of the Fe–Fe pairs at 5.19 Å and 1/3 at 5.55 Å", "energy_meV_per_magnetic_atom": -2.8}, {"order": "parallel spins", "energy_meV_per_magnetic_atom": 0}]}, "ground_state": {"method": "r²SCAN+U", "program": "dft", "energy_above_hull_meV_per_atom": 7}, "notes_on_the_results": {"notes": ["By their coarse meshes of k-points, the list's energies can be several meV off.", "Spins are opposed in 2/3 of the Fe–Fe pairs at 5.19 Å and in 2/3 at 5.55 Å. The spins form alternating (012) layers, 3.8 Å apart.", "This is the lowest state found from five collinear starts. The list's distances and energies, per Fe, are from rougher runs with fewer k-points, on the structure relaxed from parallel spins. With the full k-points, and relaxed only where that promised a gain, this state lies 4.2 meV per Fe below parallel spins. Relaxing this order promised next to no gain, so its structure is the one to which the parallel start relaxed. The list leaves out the state without moments, which lies at +3545."]}}